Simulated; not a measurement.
{"material": "amorphous La₄₇Hf₃₀Al₂₃ oxide", "nominal_atomic_percent": {"Al": 8.68, "Hf": 11.32, "La": 17.74, "O": 62.26}, "how_its_cells_were_made": "The learned potential PET-MAD-S 1.6 cooled 6 melts of about 98 atoms (starting temperature 4300 to 4500 K) at 95 to 99 K/ps, with its pressure corrected to DFT's, to 45% of their starting temperature, and then to 300 K in a few ps. VASP, in r²SCAN+rVV10 without spin, then relaxed each glass's atoms and volume at 0 K. Springs kept the hot anions from pairing. So fast a quench leaves more disorder than a real glass has, and the composition may really crystallise or unmix.", "cell": "Number 3 of 6. One cell's values scatter about the glass's.", "atoms_in_the_cell": {"Al": 9, "Hf": 11, "La": 17, "O": 61}, "structure": {"method": "A learned potential's quench, last relaxed in r²SCAN+rVV10 by our DFT code.", "cubic_cell_side_angstrom": 11.243, "positions_angstrom": {"Al": [[4.0, 2.35, 5.21], [10.69, 8.98, 5.35], [6.05, 5.96, 11.11], [3.39, 10.61, 5.46], [1.55, 8.68, 7.52], [9.74, 2.88, 7.57], [8.41, 7.42, 0.7], [4.24, 7.52, 7.52], [8.23, 0.31, 8.24]], "Hf": [[6.57, 9.59, 6.46], [8.84, 5.18, 9.62], [9.05, 2.92, 2.03], [1.1, 3.77, 8.43], [9.36, 0.51, 5.01], [4.34, 9.63, 2.15], [3.51, 6.7, 0.94], [9.72, 6.25, 3.47], [10.24, 9.34, 2.18], [3.89, 5.16, 5.96], [3.52, 1.04, 0.27]], "La": [[9.61, 8.88, 9.36], [0.6, 3.52, 4.18], [5.93, 9.55, 10.15], [10.07, 5.99, 6.64], [6.91, 0.46, 2.91], [7.05, 2.28, 10.85], [4.38, 0.97, 8.09], [2.1, 9.47, 10.57], [4.11, 4.32, 9.14], [7.1, 3.54, 5.47], [6.19, 7.12, 3.63], [0.76, 0.61, 7.17], [4.58, 3.74, 2.51], [1.39, 0.38, 2.93], [1.82, 7.52, 3.98], [0.44, 5.39, 0.45], [10.75, 1.24, 11.02]], "O": [[0.48, 7.92, 6.36], [4.01, 10.83, 9.87], [8.92, 1.43, 6.99], [4.92, 10.74, 6.25], [9.27, 10.66, 3.33], [0.16, 10.4, 1.1], [4.43, 6.12, 10.44], [5.37, 8.76, 8.04], [9.56, 6.45, 11.06], [6.97, 7.43, 10.95], [6.54, 7.89, 5.65], [8.87, 6.85, 8.44], [7.86, 9.83, 8.0], [1.94, 4.21, 10.17], [11.02, 2.08, 2.13], [10.97, 3.65, 6.54], [5.42, 5.77, 1.51], [3.02, 3.73, 4.61], [1.75, 7.31, 0.19], [9.0, 9.05, 0.57], [5.44, 5.0, 4.56], [8.17, 6.91, 2.33], [9.27, 3.51, 11.14], [7.47, 11.05, 5.34], [4.77, 3.13, 6.66], [1.74, 0.81, 10.63], [2.39, 4.81, 7.3], [3.22, 10.0, 3.86], [0.05, 1.26, 4.97], [8.62, 2.21, 4.0], [2.79, 7.9, 8.43], [0.53, 9.51, 8.73], [2.78, 10.61, 1.33], [6.85, 4.68, 10.23], [10.79, 5.01, 9.02], [3.83, 7.68, 2.73], [4.32, 8.61, 0.36], [10.21, 10.35, 6.27], [6.95, 3.12, 1.88], [10.24, 4.58, 2.43], [0.39, 9.46, 3.91], [2.86, 1.06, 5.41], [6.68, 0.88, 8.85], [3.03, 2.02, 1.95], [5.34, 0.08, 1.06], [8.47, 4.04, 7.84], [4.66, 2.39, 10.46], [9.55, 7.79, 4.82], [10.9, 2.24, 8.73], [2.48, 5.3, 1.96], [2.34, 2.15, 8.06], [9.34, 0.04, 9.56], [5.39, 2.1, 4.17], [6.12, 9.47, 2.99], [8.53, 1.16, 1.11], [4.93, 5.86, 7.55], [10.97, 7.42, 2.28], [0.28, 5.76, 4.54], [3.51, 7.14, 5.78], [2.25, 10.04, 6.65], [8.6, 5.19, 4.84]]}}, "density": {"method": "The volume that VASP's r²SCAN+rVV10 gave after the learned potential's quench.", "known_error": "It was 4% from the measured density (root mean square) in 45 oxide glasses and dense films.", "g_per_cm3": 6.48}, "thermal_conductivity": {"method": "Calculated by the harmonic theory of Allen and Feldman, in r²SCAN+rVV10 without spin, by our plane-wave PAW DFT code. That relaxed the cell's atoms again at its volume, to 0.003 eV/Å, and found its force constants by perturbation theory, at 500 eV and Γ. They were interpolated to 4×4×4 wavevectors, with the long-ranged forces of the Born charges. A mode's diffusivity sums its couplings to the others by the heat flux, and we gave that sum's delta function a Gaussian's standard deviation of 1 meV, which is four spacings of the lower half of the modes. The modes have Bose–Einstein statistics, and the structure is frozen at every temperature. Anharmonicity, the long free paths of sound waves, any electrons' heat and a film's interfaces are left out.", "known_error": "It usually reads low, and it failed its check on films. For about 55 bulk oxide glasses at room temperature, it gave a median 0.8 of the measured value, and 0.65 to 1.1 for eight in ten. About a quarter of those were measured as diffusivities, which we multiplied by our own heat capacities. For 19 oxide and nitride films the median was 0.8 too, but that range was 0.5 to 1.6, and it predicted the changes between one laboratory's films no better than assuming none. In–Zn and In–Ga–Zn oxides read 0.45 to 0.75, and no oxide of Hf or Zr could be checked. Other temperatures are nearly unchecked, and the cold values can be much lower still, as Si₃N₄'s was at 100 K.", "at_300_k_w_per_m_k": 0.697, "along_x_y_and_z_at_300_k_w_per_m_k": [0.696, 0.713, 0.683], "by_temperature_w_per_m_k": {"100 K": 0.373, "150 K": 0.5, "200 K": 0.59, "250 K": 0.653, "300 K": 0.697, "400 K": 0.751, "500 K": 0.781, "600 K": 0.799}}, "dielectric_response": {"method": "Perturbation theory in r²SCAN+rVV10 by our DFT code, on a shifted 2×2×2 mesh, with the ions' part from the harmonic modes at Γ. One soft mode can dominate that part in a cell.", "known_error": "These weren't themselves checked against measurements. In 356 oxide cells both constants were a median 2% above those of a method in VASP, whose static constant erred by about 25% against measured oxides. That one was 1.6 to 1.8 times too high for five of nine films with much La or Zr, and only 0.4 to 0.6 of the four highest measured constants, those of Nb₂O₅, SrTa₂O₆, LaLuO₃ and a bismuth borate.", "electronic_dielectric_constant": 3.89, "static_dielectric_constant": 19.6, "mean_born_charges_e": {"Al": 2.68, "Hf": 4.69, "La": 4.13, "O": -2.39}}, "run_times": ["r²SCAN+rVV10 relaxation, perturbation theory with a field and Allen–Feldman sums in our DFT code (98 atoms): 735 s on 16 vCPUs (AMD EPYC)."]}